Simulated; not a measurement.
{"formula": "NaSr2OsO6", "space_group": "P2_1/c", "property": "magnetic ground state among collinear orders", "method": {"name": "r²SCAN", "program": "dft", "known_error": "On oxides and halides that come out as metals without a U in our tests, it told rightly whether a magnet has a net moment or is an antiferromagnet in 25 of 44, and gave moments to 32 of 38 that have no magnetic order. Its competing phases and elements may have used one too. Put on one zero, their energies agreed within 0.13 meV per atom in nine of ten, but about one magnetic run in fifty ended in another state."}, "notes": ["The moments are spins alone, and a site's is that within a sphere whose radius is about 0.4 of its atom's shortest bond. That holds only a third to three quarters of a 4d or 5d ion's spin.", "A label such as O1 counts that element's sites, in the structure's order.", "The values with spin–orbit coupling rest on a further run, with no atom moved and the spins started along c. All the others leave it out.", "The polarisation is averaged over about 0.1 eV.", "Without a U, r²SCAN can turn an insulating oxide or halide with moments into a metal.", "The magnetic orders were compared without spin–orbit coupling, which is strong on Os, and can change which is lowest.", "r²SCAN can give a metal moments that are too large, or that the real one lacks, and can choose the wrong order."], "caution": "Some of these results are doubtful; see the notes after them.", "values": {"magnetic_order": "ferromagnetic", "kind_of_order_is_decided_in_this_method": true, "net_moment_μB_per_formula_unit": 1.0, "magnetisation_T": 0.087, "site_moments_μB": {"Os": 0.42, "O1": 0.07, "O2": 0.06}, "spin_polarisation_at_fermi_level_percent": 100, "whole_band_gap_of_the_insulating_spin_eV": 1.77, "with_spin_orbit": {"sizes_of_spin_moments_μB": {"Os": 0.4}, "net_spin_moment_μB_per_formula_unit": 0.95}, "without_it_on_the_same_k_points": {"sizes_of_spin_moments_μB": {"Os": 0.42}, "net_spin_moment_μB_per_formula_unit": 1.0}, "list_of_orders": [{"order": "parallel spins", "energy_meV_per_magnetic_atom": 0}, {"order": "spins opposed in all of the Os–Os pairs at 5.67 Å, all at 5.73 Å and none at 5.83 Å", "energy_meV_per_magnetic_atom": 5.8}, {"order": "spins opposed in none of the Os–Os pairs at 5.67 Å, half at 5.73 Å and none at 5.83 Å", "energy_meV_per_magnetic_atom": 6.0}, {"order": "spins opposed in half of the Os–Os pairs at 5.67 Å, 3/4 at 5.73 Å and half at 5.83 Å", "energy_meV_per_magnetic_atom": 7.1}]}, "structure": {"cell": {"a": 5.665, "b": 5.828, "c": 9.935, "beta": 125.24}, "sites": [["Na", "2a", 0, 0, 0], ["Sr", "4e", 0.2567, 0.0521, 0.7462], ["Os", "2d", 0.5, 0, 0.5], ["O", "4e", 0.1967, 0.0221, 0.273], ["O", "4e", 0.2635, 0.6801, 0.0371], ["O", "4e", 0.3697, 0.2347, 0.042]], "relaxed_in": "r²SCAN", "starting_structure": "a calculated one from the Open Quantum Materials Database"}, "ground_state": {"method": "r²SCAN", "program": "dft", "energy_above_hull_meV_per_atom": 0}, "notes_on_the_results": {"notes": ["By their coarse meshes of k-points, the list's energies can be several meV off.", "Learned potentials relaxed some other structures of this formula and put them higher, and DFT didn't calculate them, so one may still be lower.", "This is the lowest state found from ten collinear starts. The list's distances and energies, per Os, are from rougher runs with fewer k-points, on the structure relaxed from parallel spins. With the full k-points, and relaxed only where that promised a gain, the best other state lies 5.8 meV per Os higher. The list leaves out further states, from +7.5 up.", "It is a half-metal, with its gap in the minority spin."]}}